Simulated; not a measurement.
{"formula": "MgSO4·H2O", "space_group": "C2/c", "property": "relaxed structure and formation energy", "method": {"name": "r²SCAN", "program": "dft", "known_error": "On oxides and halides in our tests, it missed measured formation enthalpies by 0.07 eV per atom and volumes by 1% on average. Its competing phases and elements may have used one too. Put on one zero, their energies agreed within 0.13 meV per atom in nine of ten, but about one magnetic run in fifty ended in another state."}, "notes": ["A learned potential took the relaxation's first steps, and DFT finished it. No distortion of lower symmetry was looked for, except any that an order of spins or orbitals brings, so the crystal may be unstable against one.", "The hull is built from a list of measured and predicted phases of these elements, in the same method. Most of those were relaxed by a learned potential and then loosely by DFT, which in a few left the potential's cell as it was.", "The formation energy leaves out zero-point energy, which matters with so much hydrogen.", "A label such as O1 counts that element's sites, in the structure's order.", "The formation energy is relative to hcp Mg, H₂ molecules, orthorhombic S₈ and O₂ molecules.", "Our list of phases has no other structure of this formula, so none was compared.", "The gap in r²SCAN is typically 20 to 30% too narrow, by our tests."], "values": {"formation_energy_eV_per_atom": -1.797, "energy_above_hull_meV_per_atom": 0, "cohesive_energy_eV_per_atom": 4.41, "band_gap_eV": 6.45, "gap_is_direct": true, "least_direct_gap_eV": 6.45, "density_g_per_cm3": 2.58, "volume_Å3_per_atom": 9.88, "magnetic_order": "none", "dimensions_of_bonding": 3, "is_polar": false, "nearest_neighbours_Å": {"H–O": 0.99, "S–O": 1.47, "Mg–O": 2.02}, "neighbours": {"Mg": "6 O (2 at 2.02, 2 at 2.05 and 2 at 2.15 Å) [MgO₆ octahedron, angles 87 to 93°]", "H": "1 O at 0.99 Å, facing 1 O at 1.75 Å (O–H···O 159°)", "S": "4 O (2 at 1.47 and 2 at 1.49 Å)", "O1": "2 H at 0.99 Å (108° apart) and 2 Mg at 2.15 Å (Mg–O–Mg 123°)", "O2": "1 S at 1.47 Å and 1 Mg at 2.02 Å", "O3": "1 S at 1.49 Å and 1 Mg at 2.05 Å"}, "shortest_distances_of_other_pairs_Å": {"Mg–Mg": 3.79}, "lowest_mixture_of_other_formulas": [{"formula": "MgSO4", "space_group": "Cmcm", "share_of_atoms": 0.5, "formation_energy_eV_per_atom": -2.123, "structure_is_from": "the Materials Project"}, {"formula": "MgSO4·4H2O", "space_group": "P2_1/c", "share_of_atoms": 0.5, "formation_energy_eV_per_atom": -1.419, "structure_is_from": "the Materials Project"}], "energy_above_that_mixture_meV_per_atom": -27}, "measured": ["Measured at an unlisted temperature: a = 6.891 Å, b = 7.624 Å, c = 7.549 Å and β = 116.25° (Bulletin de la Societe Chimique de France, page 3863, 1971; COD 9017894). The relaxed volume is the same. In the measured cell, the relaxed fractional coordinates put every atom within 0.09 Å of its measured place.", "The measured bulk modulus is 48.1 GPa, by x-ray diffraction under pressure, on a single crystal (quoted by Pardo et al., American Mineralogist, 2023).", "The measured pressure of the first change of structure is 2.72 GPa, to a triclinic structure (quoted by Wildner et al., IUCrJ, 2022).", "The measured heat capacity is 14.86 J/(K·mol of atoms), corrected for excess water in the sample, at 298.15 K, by adiabatic calorimetry (from a paper on the web site conf.kstu.ru).", "The measured standard entropy is 14.54 J/(K·mol of atoms), corrected for excess water in the sample, at 298.15 K, by adiabatic calorimetry (from a paper on the web site conf.kstu.ru).", "The measured linear thermal expansion is (11.4 ± 2.2) × 10⁻⁶/K, at 293 K, by x-ray diffraction, on a single crystal (Wildner et al., IUCrJ, 2022).", "Measured: density 2.571 g/cm³ (kieserite, X-ray).", "Measured: density 2.57 g/cm³.", "Measured: density 2.6 g/cm³ (kieserite).", "Measured: formation enthalpy -1602.1 kJ/mol for MgSO4(H2O) (kieserite, 298 K).", "Measured: formation enthalpy -380.4 kcal/mol for MgSO4(H2O) (298 K).", "Measured: volume 9.85 Å³/atom (193 K, diffraction).", "Measured: volume 9.89 Å³/atom (diffraction)."], "structure": {"cell": {"a": 6.783, "b": 7.775, "c": 7.507, "beta": 116.09}, "sites": [["Mg", "4c", 0.25, 0.25, 0], ["H", "8f", 0.0875, 0.0439, 0.7057], ["S", "4e", 0, 0.4113, 0.25], ["O", "4e", 0, 0.8812, 0.25], ["O", "8f", 0.0259, 0.3037, 0.1013], ["O", "8f", 0.1972, 0.477, 0.8466]], "relaxed_in": "r²SCAN", "before_relaxation": {"source": "a measured one from the Crystallography Open Database", "space_group": "C2/c", "cell": {"a": 6.891, "b": 7.624, "c": 7.549, "beta": 116.25}, "sites": [["Mg", "4c", 0.25, 0.25, 0], ["H", "8f", 0.077, 0.042, 0.702], ["S", "4e", 0, 0.4048, 0.25], ["O", "4e", 0, 0.8866, 0.25], ["O", "8f", 0.0313, 0.2945, 0.1058], ["O", "8f", 0.191, 0.4833, 0.8515]]}}, "notes_on_the_results": {"notes": ["Through its 6 O, Mg shares corners with 2 Mg (Mg–O–Mg 123°) and 4 S. Through its 4 O, S shares corners with 4 Mg.", "The relaxed crystal is itself among the listed phases, one from the Materials Project, and the Materials Project or the COD lists a sample in its space group.", "No moments survive from a start with parallel spins.", "The band gap is direct, at Γ."]}, "run_times": {"relaxation_and_ground_state": ["r²SCAN single point (18 atoms, 63 k-points, spin-polarised): 15 s on 4 vCPUs (AMD EPYC).", "r²SCAN single point (18 atoms, 243 k-points): 8 s on 16 vCPUs (AMD EPYC).", "r²SCAN relaxation (18 atoms, 63 k-points, 5 steps): 8 s on 16 vCPUs (AMD EPYC).", "r²SCAN single point with band energies (18 atoms, 63 k-points, bands at 89 k-points): 7 s on 16 vCPUs (AMD EPYC).", "r²SCAN single point with band energies (18 atoms, 63 k-points, bands at 5 k-points): 10 s on 4 vCPUs (AMD EPYC).", "Together these used 7.8 vCPU-minutes."]}}